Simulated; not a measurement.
{"property": "formation energy and charge levels of a defect in a 2D semiconductor or insulator", "host": "monolayer MoSe₂ (2H)", "formula": "MoSe2", "defect": "an adatom of Al", "symbol": "Al_ad", "series": ["Adatoms on monolayer MoSe₂, with what is put in changing", "Monolayers with Al as an adatom, with the host changing"], "method": "Plane-wave PAW DFT in our DFT code, on a free-standing monolayer that repeats only in its plane, with no symmetry and no vibrations. r²SCAN+rVV10 made 74 rough relaxations in a cell of 48 sites at one k-point, from different sites, remade bonds, random moves and net spins, and from the lowest neutral shapes among 120 relaxations in the learned potential PET-MAD and in another. r²SCAN+rVV10 relaxed the lowest few at each charge in the main cell of 108 sites at Γ, and HSE06, which has no dispersion here, relaxed the lowest few of those, and each charge's shape at the next. r²SCAN+rVV10 also tried HSE06's lowest. rev-vdW-DF2 relaxed only r²SCAN+rVV10's lowest, or failing that HSE06's. Each of these three functionals has its own lattice, which is held. Forces were brought under 0.025 eV/Å. The charges from −2 to +2 were tried. The screened hybrid is a single point on HSE06's structure. It is r²SCAN with a share of exact exchange that follows the sheet's calculated screening, from 6% at short range to 100% at long range. Spin–orbit coupling is only in the values that name it, which are single points with any moment along the normal. Each listed charge's lowest state in the main cell was tested by our DFT code's search for lower electronic states. A charged cell is corrected to a lone defect by our own form of the dielectric-slab correction (after Komsa and others, Phys. Rev. X 4, 031044), with r²SCAN+rVV10's static polarisabilities and the far atoms' potentials.", "lab_check_and_known_error": "This kind missed its lab check for levels, sites and ionisation energies, and passed it for the type of doping. The levels were measured by tunnelling in Mo and W dichalcogenides on substrates, while these sheets are free, and are themselves uncertain by 0.1 to 0.35 eV. With spin–orbit shifts added, HSE06's one-electron levels missed 21 measured depths by 0.30 eV on average (14% of the gap, against a mark of 10%), mostly by being shallower, and ordered 87% of clearly different pairs rightly. Its charge transition levels missed 12 by 0.29 eV (15%), the screened hybrid's by 0.27 (14%), and both ordered only 55% rightly. HSE06 had the measured type of doping in 24 of 26 cases, and the site, shape or spin in 10 of 14, some of them measured on thicker crystals, and two hosts' ionisation energies missed by 3% on average. Before doubtful measurements were set aside those were 25 of 29, 10 of 15 and, for three hosts, 6%. No formation energy was checked against a measurement. In r²SCAN+rVV10, and mostly in Mo and W dichalcogenides, a cell about twice as large moved formation energies and levels by 0.02 eV on average (under 1% of the mean energy or gap), though a shallow carrier's can move by 0.2. In that functional VASP repeated 49 formation energies to 0.02 eV on average (0.7% of their mean size), and 99 levels to under 0.01 eV (0.3% of the gap). In 59 cases from across this kind, a search with three times the starts found an HSE06 state that was over 0.1 eV lower (4% of a typical gap) at 10 of 195 charges, by up to 0.85 eV, though at none in a Mo or W dichalcogenide.", "definitions": "A defect counts as named while its guests stay near their sites and no other atom leaves its own by most of a bond. Other defects of the same atoms, such as swaps, weren't searched in full. Charge transition levels are thermodynamic, between the lowest shapes and spins found at each charge, and include the weakly screened energy of charging a sheet in vacuum. Of the band gaps, only the screened hybrid's and G₀W₀'s have that energy too, so a level just beyond another method's edge (a negative depth) can be inside a free sheet's gap. The screened hybrid's depths can be a few tenths of an eV too large, as its gap is mostly wider than G₀W₀'s and lacks spin–orbit coupling. A substrate or a dielectric would narrow the gap, and make donors and acceptors shallower. A carrier spreads over the cell if its mean weight on the outer half of the atoms is over 60% of that on all. A charge that is only such a carrier isn't counted, and a method that doesn't hold a charge has no value for its levels. A defect that is positive at mid-gap acts as a donor, and one that is negative as an acceptor, while a neutral one may still be a deep trap. There two charges are given where a level lies within 0.1 eV, and a neutral defect's spread carrier counts as given up. The screening length is 2π times the in-plane polarisability. One-electron levels are Kohn–Sham eigenvalues above that method's valence band, aligned by the far atoms with no charge correction. They're among the ten bands on either side of the last filled one, less those that spread over the cell. Without spin or spin–orbit coupling each holds two electrons. HSE06's solid reservoirs have r²SCAN+rVV10's cells, which are scaled to its own minimum unless they hold layers, chains or molecules. In a limit that is rich in one of the host's elements, the monolayer sets the other's, and no further compound is considered. A method in which the monolayer is unstable against its elements has no such limits. Heights count from the bent sheet, and nearest atoms are in Å from the defect's middle, with z along the normal. Moments are Hirshfeld's. A small v is a vacancy.", "notes": ["Al_ad(-1) has another spin within 0.05 eV in HSE06, so its spin is undecided.", "Al_ad(-1) has opposed moments in HSE06, which favours them, so it may be a broken-symmetry stand-in for the true spin state.", "In r²SCAN+rVV10 the level to the charge +2 lies well inside the valence band, and isn't listed.", "In r²SCAN+rVV10 the level to the charge -2 lies well inside the conduction band, and isn't listed.", "In the screened hybrid the charge -1 is stable over less than 0.15 eV, which is within the method's error."], "host_values": {"lattice_constants_Å": {"HSE06": [3.281], "r²SCAN+rVV10": [3.304], "rev-vdW-DF2": [3.304]}, "bonds_in_HSE06_Å": {"Mo–Se": [2.51]}, "band_gap_eV": {"HSE06": 1.98, "screened hybrid": 2.44, "r²SCAN+rVV10": 1.57, "rev-vdW-DF2": 1.49, "r²SCAN+rVV10 with spin–orbit coupling": 1.46, "G₀W₀ from r²SCAN, on HSE06's structure": 2.18}, "valence_band_from_the_vacuum_eV": {"HSE06": -5.72, "screened hybrid": -5.99, "r²SCAN+rVV10": -5.58, "rev-vdW-DF2": -5.53, "r²SCAN+rVV10 with spin–orbit coupling": -5.48}, "static_screening_length_in_r²SCAN+rVV10_Å": 49.5, "carriers_trapped_by_the_perfect_sheet": {"about": "In the same cells and methods, the sheet with no defect was searched for a pair of holes or of electrons that traps itself, from joined atoms and broken bonds, and in HSE06 for a single carrier, from a few distortions. A positive depth means that they are lower trapped than in the band, and a negative one that the state is metastable. No barrier to trapping was calculated, and none of this was checked against a measurement.", "states": [{"carriers": "an electron", "structure_in_HSE06": "No bond is made or broken. The largest moment is 0.53 μB, on Mo.", "transition": "(0/-1)", "below_the_conduction_band_eV": {"HSE06": -0.29, "screened hybrid": -0.07}}]}, "formation_energy_eV_per_formula_unit": {"HSE06": -2.31, "r²SCAN+rVV10": -2.05, "rev-vdW-DF2": -1.85}}, "formation_energy_when_neutral_eV": {"caution": "Some of these results are doubtful; see the notes after them.", "from fcc Al": {"HSE06": 2.22, "r²SCAN+rVV10": 2.3, "rev-vdW-DF2": 1.96}, "notes_on_the_results": {"caution": ["The defect overlaps its images, so this value depends on the cell's size. In r²SCAN+rVV10 it moves by +0.13 eV from Γ to the zone's boundary."]}}, "energy_released_as_the_free_neutral_atom_joins_the_sheet_eV": {"HSE06": 1.21, "r²SCAN+rVV10": 1.44, "rev-vdW-DF2": 1.39}, "charge_with_the_Fermi_level_at_mid_gap": {"HSE06": "+1", "screened hybrid": "+1", "r²SCAN+rVV10": "+1", "rev-vdW-DF2": "+1"}, "charges_stable_within_the_gap": {"HSE06": [1, 0], "screened hybrid": [1, 0, -1]}, "charge_transition_levels": [{"transition": "(+1/0)", "caution": "Some of these results are doubtful; see the notes after them.", "from_the_vacuum_eV": {"HSE06": -4.34, "screened hybrid": -4.34, "r²SCAN+rVV10": -4.41, "rev-vdW-DF2": -4.45, "r²SCAN+rVV10 with spin–orbit coupling": -4.41}, "above_the_valence_band_eV": {"HSE06": 1.38, "screened hybrid": 1.65, "r²SCAN+rVV10": 1.17, "rev-vdW-DF2": 1.08, "r²SCAN+rVV10 with spin–orbit coupling": 1.07}, "below_the_conduction_band_eV": {"HSE06": 0.6, "screened hybrid": 0.79, "r²SCAN+rVV10": 0.4, "rev-vdW-DF2": 0.41, "r²SCAN+rVV10 with spin–orbit coupling": 0.39}, "notes_on_the_results": {"caution": ["The defect overlaps its images, so this value depends on the cell's size. In r²SCAN+rVV10 it moves by +0.13 eV from Γ to the zone's boundary. In r²SCAN+rVV10 with spin–orbit coupling a carrier spreads over the cell, unlike in HSE06."]}}, {"transition": "(0/-1)", "from_the_vacuum_eV": {"HSE06": -3.64, "screened hybrid": -3.63, "rev-vdW-DF2": -3.77}, "above_the_valence_band_eV": {"HSE06": 2.08, "screened hybrid": 2.36, "rev-vdW-DF2": 1.77}, "below_the_conduction_band_eV": {"HSE06": -0.11, "screened hybrid": 0.08, "rev-vdW-DF2": -0.27}, "notes_on_the_results": {"caution": ["In HSE06 and the screened hybrid the perfect sheet's own level for trapped electrons is deeper than this one or within 0.2 eV of it, so in this step the defect holds them little better, if at all."]}}], "agreement_of_the_methods": "HSE06, r²SCAN+rVV10 and rev-vdW-DF2 agree on the sign of the formation energy from the elements, and span 0.34 eV, or 15% of the largest. HSE06, screened hybrid, r²SCAN+rVV10 and rev-vdW-DF2 agree on its charge at mid-gap. From the vacuum, the 4 functionals' (+1/0) levels span 0.11 eV, or 6% of HSE06's gap. From the vacuum, the 3 functionals' (0/-1) levels span 0.14 eV, or 7% of HSE06's gap.", "states": [{"charge": 1, "method": "HSE06", "net_spin_μB": 0, "structure": "One Al lies 1.93 Å beyond the sheet's outer plane of atoms, in line with a site of Mo along the normal, with 3 Se at 2.74 Å.", "Bader_charges_e": ["Al +0.90"], "one_electron_levels_in_the_gap_eV": {"HSE06": [], "r²SCAN+rVV10 with spin–orbit coupling": []}, "charge_correction_eV": 0.8, "nearest_atoms": ["Al 0.00 0.00 3.62", "Se 0.00 1.95 1.70", "Se 1.69 -0.98 1.70", "Se -1.69 -0.98 1.70", "Mo 0.00 0.00 0.09"]}, {"charge": 0, "method": "HSE06", "net_spin_μB": 1, "structure": "One Al lies 1.87 Å beyond the sheet's outer plane of atoms, in line with a site of Mo along the normal, with 3 Se at 2.68 (×2) and 2.75 Å.", "largest_moments_μB": ["Mo 0.67", "Mo 0.16", "Mo 0.09", "Mo 0.08"], "Bader_charges_e": ["Al +0.88"], "one_electron_levels_in_the_gap_eV": {"HSE06": ["1.19: up, filled, 69% on Mo, 28% on Se", "0.10: down, filled, 73% on Mo, 26% on Se"], "r²SCAN+rVV10 with spin–orbit coupling": []}, "nearest_atoms": ["Al 0.00 0.00 3.56", "Se 1.65 -0.93 1.66", "Se -1.66 -0.93 1.67", "Se 0.00 2.08 1.76", "Mo -0.01 0.21 0.07"], "next_states_found": [{"higher_by_eV": {"HSE06": 0.06}, "net_spin_μB": 1, "structure": "One Al lies 1.92 Å beyond the sheet's outer plane of atoms, in line with a site of Mo along the normal, with 3 Se at 2.73 Å."}]}, {"charge": -1, "method": "HSE06", "net_spin_μB": 0, "structure": "One Al lies 1.79 Å beyond the sheet's outer plane of atoms, in line with a site of Mo along the normal, with 3 Se at 2.61, 2.66 and 2.74 Å.", "largest_moments_μB": ["Mo 0.67", "Mo -0.67", "Mo -0.58", "Mo 0.34", "Mo 0.32", "Mo 0.12", "Mo -0.06"], "Bader_charges_e": ["Al +0.86"], "one_electron_levels_in_the_gap_eV": {"HSE06": ["0.21: up, filled, 70% on Mo, 29% on Se", "1.26: up, filled, 68% on Mo, 28% on Se", "0.15: down, filled, 72% on Mo, 28% on Se", "1.18: down, filled, 68% on Mo, 31% on Se"]}, "charge_correction_eV": 0.7, "nearest_atoms": ["Al 0.00 0.00 3.48", "Se -1.62 -0.89 1.65", "Se 1.73 -0.89 1.67", "Se 0.08 2.12 1.75", "Mo 0.07 0.24 0.08"], "next_states_found": [{"higher_by_eV": {"HSE06": 0.01}, "net_spin_μB": 2, "structure": "One Al lies 1.80 Å beyond the sheet's outer plane of atoms, in line with a site of Mo along the normal, with 3 Se at 2.59, 2.67 and 2.75 Å."}]}], "run_times": ["r²SCAN+rVV10 single point in our DFT code (48 atoms): 16 s on 4 vCPUs (AMD EPYC).", "r²SCAN+rVV10 rough relaxations of the search, up to eight in turn, in our DFT code, 14 runs (49 atoms): 74 to 9,009 s each on 4 vCPUs (AMD EPYC, Intel Xeon).", "relaxations with a learned potential, and not DFT (49 atoms): 5 s on one shared H100.", "relaxations with the learned potential PET-MAD, and not DFT (49 atoms): 98 s on 16 vCPUs (AMD EPYC).", "r²SCAN+rVV10 single point in our DFT code, 4 runs (108 to 109 atoms): 37 to 88 s each on 16 vCPUs (AMD EPYC).", "r²SCAN+rVV10 relaxation in our DFT code, 12 runs (109 atoms): 43 to 671 s each on 16 vCPUs (AMD EPYC, Intel Xeon).", "HSE06 single point in our DFT code (108 atoms): 18 s on one H200.", "HSE06 relaxation in our DFT code, 8 runs (109 atoms): 15 to 52 s each on one H200.", "HSE06 relaxation in our DFT code (109 atoms): 23 s on one H100.", "HSE06 search for a lower electronic state in our DFT code, 3 runs (109 atoms): 49 to 59 s each on one H200.", "r²SCAN+rVV10 search for a lower electronic state in our DFT code, 2 runs (109 atoms): 253 to 284 s each on 16 vCPUs (AMD EPYC).", "screened hybrid single point in our DFT code (108 atoms): 23 s on one H200.", "screened hybrid single point with a search for a lower electronic state in our DFT code, 3 runs (109 atoms): 42 to 131 s each on one H200.", "rev-vdW-DF2 single point in our DFT code (108 atoms): 30 s on 16 vCPUs (AMD EPYC).", "rev-vdW-DF2 relaxation with a search for a lower electronic state in our DFT code, 3 runs (109 atoms): 46 to 213 s each on 16 vCPUs (AMD EPYC).", "r²SCAN+rVV10 spin–orbit single point in our DFT code (108 atoms): 14 s on one H200.", "r²SCAN+rVV10 spin–orbit single point with a search for a lower electronic state in our DFT code, 2 runs (109 atoms): 19 to 62 s each on one H200."]}